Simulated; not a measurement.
{"formula": "Y6WO12", "space_group": "R-3", "property": "point defect", "of": {"defect": "C on O's site", "site": ["O", "18f", 0.0374, 0.1824, 0.8878]}, "method": {"name": "r²SCAN supercell at one k-point, searched from several starting structures in PBEsol, relaxed in VASP, given its energies by single points in our DFT code, corrected for its size, and set against HSE06's band edges", "program": "VASP 6.6.1 for the supercells' structures, with our DFT code for their energies, our DFT code for the band edges and the permittivity, and pydefect 0.10.1 for the correction", "known_error": "Twenty-four acceptors' levels were 0.26 eV from measured ones on average, and mostly too deep; formation energies were 0.5 eV off for Schottky and Frenkel pairs, nearly all in halides, and a like calculation of neutral oxygen vacancies was 0.8 eV off. All those tests but the oxygen vacancies' had VASP's energies for the supercells, and not our DFT code's. The cells weren't relaxed again in our DFT code, which would usually change the energies only slightly. A capture's relaxation and emission peak are more sensitive to that."}, "notes": ["No charge more positive than +4 was calculated, though it may reach one, so a level may be missing, and the formation energy too high. Only the nearest neighbours are listed, so longer bonds may be left out. In such a compound of W, HSE06's gap may be too wide as well as too narrow, and the levels' depths err with it. The edges' error also passes into the formation energies of charged states, and of those with a shallow or localised carrier.", "The remaining notes are on the crystal's structure and ground state.", "In a wide-gap oxide of Ti, V, Nb, Ta, Mo or W, the gap in r²SCAN is typically 0 to 15% below the measured edge of absorption, by our tests."], "values": {"host_band_gap_eV": 4.53, "stable_charges": [4, -2], "further_charges_may_be_stable": true, "transition_levels": [{"charges": "+4/-2", "above_valence_band_eV": 2.81, "below_conduction_band_eV": 1.73}], "formation_energy_with_fermi_level_at_valence_band_top_eV": {"+4": -6.93, "+3": -4.07, "+2": null, "+1": 1.69, "0": 4.68, "-1": 7.52, "-2": 9.9}, "formation_energy_with_fermi_level_in_mid_gap_eV": null, "growth_for_these_energies": {"favours_the_defect": "most", "chemical_potentials_from_elements_at_0_K_eV": {"C": 0.0, "O": -3.5}, "in_equilibrium_with": ["elemental C", "solid Y₂O₃ from the Materials Project", "solid WC from the Materials Project"]}, "capture_of_a_carrier": {"charge_before": -2, "captures": "hole", "zero_phonon_line_eV": 2.38, "relaxation_energy_eV": 0.93, "mean_phonon_energy_meV": 57, "huang_rhys_factor": null, "classical_barrier_to_nonradiative_capture_eV": null, "emission_peak_if_radiative_eV": 1.45, "emission_width_at_300_K_eV": 0.61}}, "structure": {"cell": {"a": 9.762, "c": 9.324}, "sites": [["Y", "18f", 0.0419, 0.2545, 0.6439], ["W", "3a", 0, 0, 0], ["O", "18f", 0.0318, 0.2234, 0.4002], ["O", "18f", 0.0374, 0.1824, 0.8878]], "relaxed_in": "r²SCAN", "starting_structure": "a measured one from the Crystallography Open Database"}, "ground_state": {"method": "r²SCAN", "program": "our DFT code", "energy_above_hull_meV_per_atom": 0, "magnetic_order": "none"}, "notes_on_the_results": {"notes": ["Charges from +4 to −2 were calculated, in a supercell of 76 atoms whose images lie 9.8 Å apart. There, at one mean-value k-point, away from Γ, VASP relaxed 21 defect structures with PBEsol, and then, with r²SCAN, the best at each charge that the defect held. A relaxation stops, often at its first step in the second functional, once it is predicted to gain under 4 meV more in the first or 8 meV in the second, and that gain is counted. One that runs out of steps may have up to 50 meV left. The size correction (after Kumagai and Oba) uses a static permittivity of 17 to 25 by axis. Of two sites it is on the one that is lowest at a charge of −2, by 3.34 eV in PBEsol. Its other charges were started only there, and on another site its levels may differ.", "Aligned by the mean electrostatic potential, HSE06's valence-band top lies 0.75 eV below r²SCAN's, and its conduction-band bottom 0.39 eV above r²SCAN's, whose gap is 3.39 eV with the supercell's settings. These values leave out spin–orbit coupling, which narrows the ground state's gap by 0.09 eV. Unless it is said below, a deep level stays put while those edges move, so its depth changes by that edge's shift.", "The formation energies and levels are from single points in our DFT code with r²SCAN, at the same k-point, on the structures that VASP relaxed: the perfect cell's and the defect's at charges of +4, +3, +2, +1, 0, −1 and −2. The elements' energies are our DFT code's too, as the chemical potentials are. The structures, the spins, the orbitals that decide which states count and the relaxation that follows a capture are VASP's. So are r²SCAN's own gap and band edges above, and the energy by which the perfect crystal traps a carrier, which therefore compares only roughly with the energies here.", "The level (+4/−2) takes more than one electron at once, but a charge between may be stable, so a negative U isn't shown.", "At a charge of −2, it has 1 W at 1.79 Å and 2 Y at 2.38 to 2.47 Å, where O had 1 W at 1.94 Å and 2 Y at 2.37 to 2.42 Å. At a charge of +4, it has 2 O at 1.26 to 1.30 Å and 1 W at 2.08 Å, where O had 1 W at 1.94 Å and 2 Y at 2.37 to 2.42 Å (of which 2 Y are now 3.18 to 4.45 Å away), and lies 1.8 Å off the site, and one O atom has moved 1.4 Å towards the defect's site.", "At a charge of 0 it or the atoms near it can rearrange, but the best such structure that was found misses being stable by 0.40 eV where it comes nearest: it has 1 O at 1.49 Å, 1 W at 1.88 Å and 1 Y at 2.50 Å, where O had 1 W at 1.94 Å and 2 Y at 2.37 to 2.42 Å (of which 1 Y is now 2.86 Å away), and lies 1.1 Å off the site.", "At a charge of −2 the defect can capture a hole from the valence-band top, which frees 2.38 eV. The atoms then move, by 2.5 amu^½ Å in mass-weighted distance, and give 0.93 eV to phonons, so the emission peaks at 1.45 eV. Of that relaxation, 0.33 eV is the correction for the cell's size, mostly for the ions' polarisation beyond it. The motion and its forces are only those within the cell. By the forces that set off that motion, the phonons' mean energy is 57 meV. That makes the band 0.54 eV wide at half its height in the cold, and 0.61 eV at 300 K. The classical barrier to capture and the Huang–Rhys factor are too sensitive to the small forces that were left on the initial structure to be given. Any error in HSE06's gap passes into these energies. This capture is at the level (−1/−2), 2.38 eV above the valence-band top and 2.15 eV below the conduction-band bottom. That isn't among the levels above, since the state at a charge of −1 misses being stable by 0.42 eV where it comes nearest. In that state, with one unpaired electron and 46% of the atoms' spin on one C, it has 1 W at 1.88 Å and 2 Y at 2.42 to 2.57 Å, where O had 1 W at 1.94 Å and 2 Y at 2.37 to 2.42 Å. Stiff modes rule the phonons' mean energy, so a Huang–Rhys factor made from it would be a lower bound. The hole is taken from its band's edge, though by this method it first traps itself in this crystal, by 0.74 eV, which would lower the zero-phonon line by as much. In our tests in GaN, this method's emission peaks were 0.15 to 0.9 eV too low.", "O₂ is taken as no richer than at 1000 K and 1 bar, and all else is at 0 K. With the Fermi level near enough to the valence-band top its energy is below zero, so it would form until it had pushed the Fermi level back.", "With two or more holes, this defect may have a lower structure than the search found, since the atoms around it can then bond or move in more ways than were tried. So the values that this is likeliest to change aren't given, and the others are for the structures that were found."]}, "run_times": {"this_property": ["Our DFT code, r²SCAN single point, 9 runs: from 8 s (19 atoms, 54 k-points) to 1.7 min (76 atoms, 1 k-point, spin-polarised, charged cell) on 4 vCPUs (Intel Xeon), summing to 11 min.", "Our DFT code, HSE06 single point with band energies (19 atoms, 3×3×3 k-mesh, bands at 4 k-points): 59 s on 16 vCPUs (AMD EPYC).", "Our DFT code, r²SCAN single point with band energies (19 atoms, 100 k-points, bands at 4 k-points): 12 s on 4 vCPUs (AMD EPYC).", "Our DFT code, r²SCAN DFPT Γ-point phonons, permittivity and Born charges with their ground state (19 atoms, 54 k-points, further k-points of its own for the field's response): 30 s on 16 vCPUs (AMD EPYC).", "pydefect, finite-size charge corrections, 26 runs: 2 to 3 s each on 4 vCPUs, summing to 54 s.", "Its runs, timed or not, include those on the perfect crystal, and any on an element, but not those behind its hull of competing phases."]}}